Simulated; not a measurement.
{"formula": "CaPdCuAl", "space_group": "R3m", "property": "Bader charges", "method": {"name": "r²SCAN, with Bader's analysis of the density", "program": "our DFT code", "known_error": "In our tests on over 100 crystals, our DFT code's and VASP's mean charges of an element differed by 0.01 e in the median, and by about 0.3 e at most, in perchlorates, where our DFT code's match a calculation with all the electrons."}, "notes": ["A Bader charge is not an oxidation state: in a salt it's usually smaller, and in an alloy it also counts how the atoms share the space.", "Our own script averages the atoms' charges, and gives any maximum of the density on a bond between two like atoms of a non-metal or metalloid to those atoms.", "Electrons between the atoms, as in an electride, count as an atom's unless the density has a maximum there."], "structure": {"cell": {"a": 4.305, "c": 14.929}, "sites": [["Ca", "3a", 0, 0, 0], ["Pd", "3a", 0, 0, 0.1956], ["Cu", "3a", 0, 0, 0.8066], ["Al", "3a", 0, 0, 0.5047]], "relaxed_in": "r²SCAN", "starting_structure": "a calculated one from the Alexandria database"}, "values": {"mean_charges_e": {"Ca": 1.42, "Pd": -1.95, "Cu": -0.87, "Al": 1.4}, "mean_basin_volumes_Å3": {"Ca": 15.1, "Pd": 30.4, "Cu": 22.0, "Al": 12.4}}, "ground_state": {"method": "r²SCAN", "program": "our DFT code", "energy_above_hull_meV_per_atom": 53, "magnetic_order": "none"}, "run_times": {"this_property": ["Our DFT code, r²SCAN single point with Bader charges (4 atoms, 3,125 k-points): 33 s on 4 vCPUs (AMD EPYC)."]}}